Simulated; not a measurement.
{"formula": "Rb2NaAgBr4", "space_group": "Imma", "property": "spin–orbit splittings at the band edges", "method": {"name": "r²SCAN with spin–orbit coupling", "program": "dft", "known_error": "In our tests on 11 semiconductors with no atom heavier than tellurium, r²SCAN's split-off energies were typically 5% under the measured ones (in Carrier and Wei, arXiv:cond-mat/0403409), while its gaps are usually too narrow, and its spin splittings have had only one test against measurement (Sakano et al., arXiv:1205.3005)."}, "notes": ["The bands, and so the gap, were made self-consistent with spin–orbit coupling, with no atom moved.", "The crystal has an inversion, which with time reversal keeps every level twofold, so no band's spins are split.", "Coordinates of k are in the reciprocal axes of the conventional cell.", "The remaining notes are on the crystal's structure and ground state.", "r²SCAN+rVV10 puts Cu's and Ag's filled d levels too high, so such a compound's gap is typically 1 to 2 eV too narrow, and can close."], "values": {"r²SCAN_gap_without_the_coupling_eV": 3.18, "r²SCAN_gap_with_the_coupling_eV": 3.15, "valence_top_at": "zone-boundary point k = (0.5, 0, 0.5)", "conduction_bottom_at": "Γ", "valence_spin_splitting_meV": 0, "valence_spin_splitting_coefficient_α_eV_Å": 0, "conduction_spin_splitting_meV": 0, "conduction_spin_splitting_coefficient_α_eV_Å": 0}, "structure": {"cell": {"a": 8.857, "b": 8.957, "c": 12.614}, "sites": [["Rb", "4a", 0, 0, 0], ["Rb", "4c", 0.25, 0.25, 0.25], ["Na", "4d", 0.25, 0.25, 0.75], ["Ag", "4b", 0, 0, 0.5], ["Br", "8h", 0, 0.0263, 0.734], ["Br", "8i", 0.2177, 0.25, 0.5126]], "relaxed_in": "r²SCAN+rVV10", "starting_structure": "a calculated one from the Alexandria database"}, "ground_state": {"method": "r²SCAN+rVV10", "program": "dft", "energy_above_hull_meV_per_atom": 55, "magnetic_order": "none"}, "notes_on_the_results": {"notes": ["Without the coupling, neither edge is a threefold level that lies clear of the other bands, so no split-off energy is given.", "The remaining notes are on the crystal's structure and ground state.", "The crystal's relaxation began in space group C2/c with 16 atoms in the primitive cell, and ended within 0.03 Å of the higher symmetry of space group Imma."]}, "run_times": {"this_property": ["r²SCAN single point, 2 runs (16 atoms): 12 s (3×3×3 k-mesh) and 21 s (72 k-points) on 4 vCPUs (Intel Xeon).", "r²SCAN single point with band energies (16 atoms, 3×3×3 k-mesh, bands at 56 k-points): 14 s on 16 vCPUs (Intel Xeon).", "r²SCAN single point with band energies, 2 runs (16 atoms, 3×3×3 k-mesh): 16 s (bands at 11 k-points) and 20 s (bands at 20 k-points) on 4 vCPUs (Intel Xeon).", "r²SCAN+SOC single point with band energies (16 atoms, 3×3×3 k-mesh, with a search for the band edges over many further k-points): 25 s on 16 vCPUs (Intel Xeon).", "Together these used 15 vCPU-minutes."]}}